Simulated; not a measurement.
{"film": "amorphous Sc₂O₃", "guest": "Fe", "charge": "+2", "method": "Plane-wave PAW DFT in our DFT code, at Γ, in fixed periodic cells with one added atom of the guest. Many starts were proposed by a learned potential, and r²SCAN found every structure here, with a cutoff of 330 eV, coarse grids and a held total spin. Energies are single points at those structures, with a free spin and the program's search for lower electronic states, in r²SCAN, r²SCAN+rVV10 and PBEsol at 570 eV, and in HSE06 and DD-PBE0 at 510 eV. (The cutoffs are smooth, and the program's warnings quote their upper ends, 10% higher.) Another method may prefer another site, spin or path than r²SCAN's. DD-PBE0 is PBE0 with 1/ε∞ of exact exchange, here 0.23. A full shell with a wide gap was tested for a magnetic state only in r²SCAN. There is no spin–orbit coupling, and no thermal or zero-point term. A cell's highest filled and lowest empty Kohn–Sham levels are given where they lie at the guest, shifted for its images, which can put them outside the gap.", "cells": "The film is modelled by 6 periodic cells, with no surface, which were chosen from 11 for a low energy and a wide gap. First the learned potential PET-MAD-S 1.6 quenched them from the melt at a median rate of about 300 K/ps, with springs to keep hot anions from pairing. r²SCAN, in an earlier build of our DFT code, then aged each by keeping whichever of over 100 local disturbances lowered it, and r²SCAN+rVV10 relaxed it to zero stress. This record uses 2 of them.", "check_against_measurements": "This film and charge haven't been checked. In the method's main check, which it missed, singly charged ions' barriers in SiO₂ and As₂Se₃ were about a quarter too low. Six looser comparisons were from 56% too low to 31% too high, and four disputed or doubtful measurements were missed by factors of 2 to 9.", "known_errors": "Cells' barriers scatter by a median 21% of their mean. A missed chain leaves a barrier too high, and a missed site too low. Searched twice as hard from another seed, 11 barriers under 2.8 eV moved by a mean of 7% (37% at worst). Higher ones are usually too high: 11 moved by a mean of 12% (39% at worst), mostly downwards. The RPA, at r²SCAN's structures, differed from 113 full shells' barriers by a mean of 4%, and VASP's r²SCAN from 14 barriers by 1%. In cells four times as large, 9 barriers at charge +1 moved by a mean of 1.4%, and 3 other saddles weren't found again. Real films have rarer and deeper traps, and other defects, than a few small cells do.", "film_alone": {"atoms_in_a_cell": {"O": 63, "Sc": 42}, "density_g_per_cm3": 3.88, "r²SCAN_permittivity_at_Γ_as_a_median_of_three_cells": {"static": 20.17, "optical": 4.29}, "gap_at_Γ_eV": {"r²SCAN": 4.35, "r²SCAN+rVV10": 4.34, "PBEsol": 3.83, "HSE06": 5.58, "DD-PBE0": 6.14}}, "definitions": "A cell's barrier is the highest top on the lowest chain of hops found that takes the guest from its lowest site to a site at least 10 Å away, and counts from the lowest site. The search, in r²SCAN, pulled the guest from the low sites in many directions, ran elastic bands between some of them, converged the saddles that mattered, and relaxed to both sides of each. The other methods were run only at the first site and r²SCAN's one or two highest tops, so they can miss their own highest. It's that atom's own barrier, with no field and no other defect. The charge is the whole cell's, and the barrier has no correction for its images. The film's strain energy is that of its atoms as they stand, with the guest taken away, over the untouched film. Its lasting change compares the last site with the first, each emptied and relaxed. Two of the film's atoms count as bonded up to 0.33 Å over their covalent radii's sum, unless both are Si, Ge, B or P and they share two or more N, O or C neighbours. A bond is listed as broken or made only if their distance also changes by over 0.5 Å, and a metal's contacts with metals, Si or Ge aren't listed.", "this_charge's_mean_energy_over_the_stablest_at_mid-gap_eV": {"r²SCAN": 0.0, "HSE06": 0.0}, "mean_barrier_eV": {"r²SCAN": 1.88, "r²SCAN+rVV10": 1.9, "PBEsol": 1.63, "HSE06": 1.86, "DD-PBE0": 1.87}, "methods_spread_percent_of_r²SCAN's": 14, "methods_agree_on_the_cells'_order": true, "rates": {"about": "log₁₀ of the rate a second of such a move, from each method's mean barrier, with an assumed prefactor of 10¹³ a second, no field, and the film and the charge unchanged. An error of 0.2 eV is 1.5 powers of ten at 400 °C.", "100 °C": {"r²SCAN": -12.4, "r²SCAN+rVV10": -12.7, "PBEsol": -9.0, "HSE06": -12.1, "DD-PBE0": -12.3, "r²SCAN's_slowest_and_fastest_cells": [-12.6, -12.2]}, "400 °C": {"r²SCAN": -1.1, "r²SCAN+rVV10": -1.2, "PBEsol": 0.8, "HSE06": -0.9, "DD-PBE0": -1.0, "r²SCAN's_slowest_and_fastest_cells": [-1.2, -1.0]}}, "by_cell": {"cell 1": {"search": "252 pulls and 18 bands met 72 sites and 13 converged saddles, in 6,565 force calls, of which the last 3,809 gained little or nothing.", "barrier_eV": {"r²SCAN": 1.87, "r²SCAN+rVV10": 1.9, "PBEsol": 1.58, "HSE06": 1.81, "DD-PBE0": 1.83}, "r²SCAN": {"lowest_site": {"film's_bonds_changed": {"made": {"Sc–O": 1}}, "neighbours_Å": "O 1.91, O 1.94, O 1.98, O 2.08, Sc 2.73", "guest's_Bader_charge_e": 1.33, "cell's_moment_μB": 4.0, "guest's_Hirshfeld_moment_μB": 3.48, "highest_filled_level": {"share_on_the_guest": 0.76}, "lowest_empty_level": {"over_the_film's_valence_edge_eV": 3.19, "share_on_the_guest": 0.72}, "film's_strain_energy_eV": 2.95, "atoms_within_3.6_Å_of_the_guest_xyz": "O -0.42 -1.81 -0.46; O -0.14 1.43 1.30; O -0.29 0.58 -1.88; O 2.07 -0.23 0.05; Sc 1.33 -1.21 -2.05; Sc 2.01 0.65 1.96; Sc -1.37 0.44 2.63; O 0.62 -0.55 2.91; O -2.97 -0.03 0.81; Sc -2.16 -2.07 0.99; Sc -1.24 2.46 -1.88; O 2.21 -2.58 -0.90; O 2.62 2.28 0.74"}, "highest_top": {"distance_from_the_lowest_site_Å": 4.1, "film's_bonds_changed_since_then": {"broken": {"Sc–O": 4}, "made": {"Sc–O": 3}}, "neighbours_Å": "O 1.86, O 1.95, O 2.07, O 2.12, Sc 2.53, O 2.53", "guest's_Bader_charge_e": 1.32, "cell's_moment_μB": 4.0, "guest's_Hirshfeld_moment_μB": 3.42, "highest_filled_level": {"over_the_film's_valence_edge_eV": 1.31, "share_on_the_guest": 0.75}, "lowest_empty_level": {"over_the_film's_valence_edge_eV": 2.79, "share_on_the_guest": 0.66}, "film's_strain_energy_eV": 3.42}, "hops": [{"neighbours_at_the_top_Å": "O 1.88, O 1.92, O 2.09, O 2.26, O 2.52", "neighbours_there_Å": "O 1.90, O 1.95, O 2.11, O 2.13, O 2.15", "guest_moves_Å": 2.0, "film's_largest_move_Å": 0.8, "lesser_sites_passed": 1}, {"neighbours_there_Å": "O 1.92, O 1.95, O 2.02, O 2.11, Sc 2.76", "guest_moves_Å": 2.0, "film's_largest_move_Å": 0.8, "lesser_sites_passed": 2}, {"neighbours_at_the_top_Å": "O 1.91, O 1.91, O 1.97, O 2.51", "neighbours_there_Å": "O 1.91, O 2.04, O 2.07, O 2.08, O 2.25", "guest_moves_Å": 1.7, "film's_largest_move_Å": 0.6}, {"neighbours_at_the_top_Å": "O 1.86, O 1.95, O 2.07, O 2.12, Sc 2.53, O 2.53", "guest_moves_Å": 4.6, "film's_largest_move_Å": 1.5, "lesser_sites_passed": 3}, {"neighbours_at_the_top_Å": "O 1.84, O 1.99, O 2.06, O 2.37, O 2.57", "neighbours_there_Å": "O 1.90, O 1.98, O 2.00, O 2.26, O 2.34", "guest_moves_Å": 4.3, "film's_largest_move_Å": 1.1, "lesser_sites_passed": 4}, {"neighbours_there_Å": "O 1.84, O 1.92, O 1.99, O 2.08", "guest_moves_Å": 3.1, "film's_largest_move_Å": 1.1, "lesser_sites_passed": 2}], "film's_bonds_changed_at_the_end": {"broken": {"Sc–O": 2}}, "lasting_change_in_the_film_eV": 0.0}}, "cell 2": {"search": "193 pulls and 5 bands met 80 sites and 21 converged saddles, in 7,200 force calls, of which the last 3,769 gained little or nothing.", "barrier_eV": {"r²SCAN": 1.89, "r²SCAN+rVV10": 1.9, "PBEsol": 1.67, "HSE06": 1.92, "DD-PBE0": 1.92}, "r²SCAN": {"lowest_site": {"film's_bonds_changed": {"broken": {"Sc–O": 3}, "made": {"Sc–O": 3}}, "neighbours_Å": "O 1.85, O 1.91, O 2.04, O 2.12", "guest's_Bader_charge_e": 1.32, "cell's_moment_μB": 4.0, "guest's_Hirshfeld_moment_μB": 3.45, "highest_filled_level": {"over_the_film's_valence_edge_eV": 1.96, "share_on_the_guest": 0.82}, "lowest_empty_level": {"over_the_film's_valence_edge_eV": 3.5, "share_on_the_guest": 0.57}, "film's_strain_energy_eV": 3.19, "atoms_within_3.6_Å_of_the_guest_xyz": "O -0.36 1.73 0.56; O -0.37 -0.68 -1.75; O -0.85 -1.12 1.48; O 1.81 -0.86 0.70; Sc 0.93 -0.72 2.60; Sc 0.99 0.74 -2.86; Sc -2.19 0.28 -2.26; Sc 1.09 3.07 0.18; Sc -2.34 -2.21 0.71; O 2.66 -0.18 -2.03; Sc 1.99 -2.77 0.09; Sc 3.40 0.24 -0.24; O -2.93 1.53 -0.89; O 2.77 1.99 0.58; O 1.42 2.62 -1.86; O -0.82 1.75 -2.95; O -3.23 -1.16 -0.84; Sc -2.08 2.86 0.43; O -0.21 0.63 3.54"}, "highest_top": {"distance_from_the_lowest_site_Å": 10.5, "film's_bonds_changed_since_then": {"broken": {"Sc–O": 5}, "made": {"Sc–O": 6}}, "neighbours_Å": "O 1.95, O 1.96, O 1.99, O 2.15", "guest's_Bader_charge_e": 1.32, "cell's_moment_μB": 4.0, "guest's_Hirshfeld_moment_μB": 3.47, "highest_filled_level": {"over_the_film's_valence_edge_eV": 1.4, "share_on_the_guest": 0.73}, "lowest_empty_level": {"over_the_film's_valence_edge_eV": 2.73, "share_on_the_guest": 0.74}, "film's_strain_energy_eV": 3.66, "atoms_within_3.6_Å_of_the_guest_xyz": "O 0.31 -1.61 1.06; O -1.33 1.27 0.67; O 1.51 1.31 0.04; O 0.57 -1.08 -1.76; Sc 2.33 -0.14 -1.08; O -2.02 -1.55 -1.19; Sc -0.49 -2.76 -0.51; Sc -2.86 -0.06 0.01; Sc 0.35 2.67 1.03; O -0.73 1.42 -2.44; Sc -1.21 -0.49 -2.89; Sc -0.84 -1.43 2.77; O -2.50 -1.37 1.55; O 3.07 -1.53 0.29"}, "hops": [{"neighbours_at_the_top_Å": "O 1.85, O 1.86, O 2.07, O 2.15, Sc 2.56", "neighbours_there_Å": "O 1.81, O 1.90, O 1.98, O 2.21", "guest_moves_Å": 1.2, "film's_largest_move_Å": 1.6, "lesser_sites_passed": 1}, {"top_is": "the highest point of a pull or a band, as no saddle converged", "neighbours_there_Å": "O 1.91, O 1.94, O 2.06, O 2.11, O 2.17, Sc 2.49", "guest_moves_Å": 1.8, "film's_largest_move_Å": 0.4}, {"neighbours_at_the_top_Å": "O 2.03, O 2.05, O 2.09, O 2.13, O 2.53, Sc 2.60", "neighbours_there_Å": "O 1.91, O 2.04, O 2.15, O 2.15, O 2.16, Sc 2.57, Sc 2.66", "guest_moves_Å": 1.4, "film's_largest_move_Å": 1.2}, {"neighbours_at_the_top_Å": "O 1.92, O 2.02, O 2.17, O 2.27, O 2.35, Sc 2.53, Sc 2.81", "guest_moves_Å": 1.7, "film's_largest_move_Å": 1.1}, {"neighbours_at_the_top_Å": "O 1.80, O 1.86, O 2.02", "neighbours_there_Å": "O 1.91, O 1.92, O 2.12, O 2.14", "guest_moves_Å": 3.7, "film's_largest_move_Å": 0.6, "lesser_sites_passed": 2}, {"neighbours_at_the_top_Å": "O 1.95, O 1.96, O 1.99, O 2.15", "neighbours_there_Å": "O 1.81, O 1.90, O 1.98, O 2.21", "guest_moves_Å": 3.5, "film's_largest_move_Å": 0.5, "lesser_sites_passed": 1}], "film's_bonds_changed_at_the_end": {"broken": {"Sc–O": 3}, "made": {"Sc–O": 4}}, "lasting_change_in_the_film_eV": 0.0}}}, "run_times": ["further relaxations at one charge, in r²SCAN at the searches' cutoff, in our DFT code, 2 runs (106 atoms): 120 to 125 s each on one H100.", "a stretch of the search for hops, in r²SCAN at the searches' cutoff, in our DFT code, 2 runs (106 atoms): 1,990 to 2,132 s each on one H100.", "single points in r²SCAN, with the search for lower states, in our DFT code, 6 runs (105 to 106 atoms): 240 to 1,305 s each on 8 vCPUs (AMD EPYC 9755).", "single points in r²SCAN, then r²SCAN+rVV10, then PBEsol, with the search for lower states, in our DFT code, 6 runs (106 atoms): 348 to 1,007 s each on 8 vCPUs (AMD EPYC 9755).", "single points in HSE06, then DD-PBE0, with the search for lower states, in our DFT code, 6 runs (106 atoms): 33 to 57 s each on one H100.", "relaxations of the film with the guest taken out, in r²SCAN at the searches' cutoff, in our DFT code, 2 runs (105 atoms): 366 to 390 s each on 4 vCPUs (AMD EPYC 9755)."]}